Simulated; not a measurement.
{"formula": "MnV2S4", "space_group": "C2/m", "property": "band gap and magnetic moments under pressure", "method": {"name": "r²SCAN, from cells of slightly less and more volume with the shape and atoms relaxed, at 0 K", "program": "dft", "known_error": "In our tests of r²SCAN on nine mostly stiff crystals without moments, the gap's dE/d ln V was on average 1.0 eV from the measured one and its dE/dP 7 meV per GPa, though a soft crystal's error per GPa can be many times that, and those tests say nothing of a magnet's slopes."}, "notes": ["The remaining notes are on the crystal's structure and ground state.", "r²SCAN can choose the wrong magnetic order, or give one to a crystal that really has none."], "caution": "Some of these results are doubtful; see the notes after them.", "values": {"gap_slope_with_pressure_meV_per_GPa": -8.2, "gap_slope_with_log_volume_eV": 0.6, "least_direct_gap_slope_with_log_volume_eV": 0.71, "log_moment_slope_with_log_volume": 0.49, "hydrostatic_bulk_modulus_GPa": 73.7}, "structure": {"cell": {"a": 12.889, "b": 3.509, "c": 5.915, "beta": 114.91}, "sites": [["Mn", "2a", 0, 0, 0], ["V", "4i", 0.2572, 0, 0.2925], ["S", "4i", 0.1232, 0, 0.4636], ["S", "4i", 0.3583, 0, 0.0146]], "relaxed_in": "r²SCAN", "starting_structure": "a calculated one from the Alexandria database"}, "ground_state": {"method": "r²SCAN", "program": "dft", "energy_above_hull_meV_per_atom": 1, "band_gap_eV": 0.27, "magnetic_order": "ferrimagnetic"}, "notes_on_the_results": {"notes": ["With 1% less and more volume (steps of 0.01 in ln V), and the shape and atoms relaxed, in the same magnetic order, the pressure changes by +0.75 and −0.72 GPa, which is a bulk modulus of 73.7 GPa. Each 1% of volume changes a by 0.44%, b by 0.27% and c by 0.27%, and the angles too.", "The r²SCAN gap changes by −7 meV when squeezed and by +5 meV when stretched, so dE/d ln V is 0.60 eV and dE/dP is −8.2 meV per GPa.", "The least direct gap changes by −8 meV when squeezed and by +6 meV when stretched, so its dE/d ln V is 0.71 eV and its dE/dP is −9.7 meV per GPa.", "The integral of the spin density's size, which is 1.26 μB per atom, changes by −0.50% when squeezed and by +0.48% when stretched, so d ln m/d ln V is 0.49. The net moment doesn't change.", "A slope of under 1 eV in the volume is within the method's error, so even its sign is unsure.", "The remaining notes are on the crystal's structure and ground state.", "Calculated moments can open a gap as narrow as this crystal's in one that is really a metal, as r²SCAN's do in TaSe₂, though a real gap may also be wider."]}, "run_times": {"this_property": ["r²SCAN relaxation in a fixed cell, 7 runs (7 atoms, 384 k-points, spin-polarised): from 9 s (1 step) to 40 s (4 steps) on 16 vCPUs, summing to 2.4 min.", "r²SCAN single point with band energies, 3 runs (7 atoms, 384 k-points, bands at 285 k-points, spin-polarised): 12 to 13 s each on 16 vCPUs (AMD EPYC), summing to 38 s.", "Together these used 49 vCPU-minutes."]}}